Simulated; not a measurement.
{"formula": "Zr2TaRu", "space_group": "Imm2", "property": "Bader charges", "method": {"name": "r²SCAN, with Bader's analysis of the density", "program": "our DFT code", "known_error": "In our tests on over 100 crystals, our DFT code's and VASP's mean charges of an element differed by 0.01 e in the median, and by about 0.3 e at most, in perchlorates, where our DFT code's match a calculation with all the electrons."}, "notes": ["Sites are numbered by element in the order of the structure's list, and are given only where an element's atoms differ by 0.05 e or more.", "A Bader charge is not an oxidation state: in a salt it's usually smaller, and in an alloy it also counts how the atoms share the space.", "Our own script averages the atoms' charges, and gives any maximum of the density on a bond between two like atoms of a non-metal or metalloid to those atoms.", "Electrons between the atoms, as in an electride, count as an atom's unless the density has a maximum there.", "The values leave out spin–orbit coupling."], "structure": {"cell": {"a": 3.263, "b": 4.759, "c": 9.668}, "sites": [["Zr", "2a", 0, 0, 0], ["Zr", "2b", 0, 0.5, 0.231], ["Ta", "2a", 0, 0, 0.4628], ["Ru", "2b", 0, 0.5, 0.7399]], "relaxed_in": "r²SCAN", "starting_structure": "a calculated one from the Alexandria database"}, "values": {"mean_charges_e": {"Zr": 1.06, "Ta": -0.33, "Ru": -1.79}, "charges_of_unlike_sites_e": {"Zr1": 0.94, "Zr2": 1.18}, "mean_basin_volumes_Å3": {"Zr": 15.4, "Ta": 21.0, "Ru": 23.3}}, "ground_state": {"method": "r²SCAN", "program": "our DFT code", "energy_above_hull_meV_per_atom": 114, "magnetic_order": "none"}, "run_times": {"this_property": ["Our DFT code, r²SCAN single point with Bader charges (4 atoms, 2,880 k-points): 67 s on 4 vCPUs (Intel Xeon)."]}}